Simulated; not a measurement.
{"formula": "C12H18N8O6", "space_group": "P-1", "property": "band gap", "method": {"name": "HSE06, without phonons or spin–orbit coupling, but for the values that name the coupling", "program": "dft", "known_error": ""}, "notes": ["HSE06's band edges were sought on its k-mesh, at points where the ground state's bands lie at or near their edges, and where its own levels pointed to a narrower gap. So a place that symmetry doesn't fix is usually taken from those bands, and is only rough.", "Coordinates of k are in the reciprocal axes of the conventional cell."], "values": {"band_gap_eV": 3.98, "gap_type": "direct", "valence_top_at": "near k = (0.51, −0.26, 0.07)", "conduction_bottom_at": "near k = (0.51, −0.26, 0.07)", "least_direct_gap_eV": 3.98, "band_gap_with_spin_orbit_eV": 3.98}, "structure": {"cell": {"a": 4.637, "b": 7.476, "c": 12.053, "alpha": 99.75, "beta": 97.39, "gamma": 110.19}, "sites": [["C", "2i", 0.0345, 0.4143, 0.016], ["C", "2i", 0.189, 0.2092, 0.2579], ["C", "2i", 0.2571, 0.7723, 0.0101], ["C", "2i", 0.3496, 0.2591, 0.3719], ["C", "2i", 0.3778, 0.9702, 0.2073], ["C", "2i", 0.473, 0.8462, 0.6005], ["H", "2i", 0.0436, 0.2881, 0.2328], ["H", "2i", 0.1343, 0.45, 0.1079], ["H", "2i", 0.2088, 0.3875, 0.9695], ["H", "2i", 0.1972, 0.892, 0.9874], ["H", "2i", 0.3322, 0.8203, 0.516], ["H", "2i", 0.3289, 0.0712, 0.6604], ["H", "2i", 0.3293, 0.3727, 0.435], ["H", "2i", 0.4281, 0.7495, 0.9604], ["H", "2i", 0.468, 0.2465, 0.8379], ["O", "2i", 0.0644, 0.5775, 0.3529], ["O", "2i", 0.0999, 0.1844, 0.613], ["O", "2i", 0.2962, 0.4063, 0.7743], ["N", "2i", 0.1107, 0.3396, 0.6786], ["N", "2i", 0.1993, 0.069, 0.177], ["N", "2i", 0.4107, 0.832, 0.1311], ["N", "2i", 0.4619, 0.989, 0.6822]], "relaxed_in": "r²SCAN+rVV10", "starting_structure": "a measured one from the Crystallography Open Database"}, "ground_state": {"method": "r²SCAN+rVV10", "program": "dft", "energy_above_hull_meV_per_atom": 352, "band_gap_eV": 3.09, "magnetic_order": "none"}, "notes_on_the_results": {"notes": ["The valence bands are as high at a point near k = (−0.51, 0.15, 0.15), to within 0.01 eV.", "Spin–orbit coupling doesn't change the gap in r²SCAN on this structure, and so is taken not to change HSE06's.", "The remaining notes are on the crystal's structure and ground state.", "Its volume ends 8% smaller than in the measured structure from which it began. The calculation leaves out thermal and zero-point expansion."]}, "run_times": {"this_property": ["HSE06 single point with band energies (44 atoms, 18 k-points, bands at 9 k-points): 23 s on 16 vCPUs (AMD EPYC).", "r²SCAN single point, 2 runs (44 atoms): 6 s (30 k-points) and 13 s (120 k-points) on 16 vCPUs (AMD EPYC).", "r²SCAN single point with band energies, 3 runs (44 atoms, 30 k-points): from 9 s (bands at 30 k-points) to 12 s (bands at 132 k-points) on 16 vCPUs (AMD EPYC), summing to 32 s.", "r²SCAN+SOC single point with band energies (44 atoms, 30 k-points, with a search for the band edges over many further k-points): 13 s on 16 vCPUs (AMD EPYC).", "Together these used 23 vCPU-minutes.", "Of these, the runs added for a study of the band edges with spin–orbit coupling (methods run: r²SCAN, r²SCAN+SOC) used 17 vCPU-minutes.", "A calculation may also rest on runs that weren't added for it."]}}